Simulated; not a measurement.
{"formula": "MnFeS2", "space_group": "P-4m2", "property": "magnetic ground state among collinear orders", "method": {"name": "r²SCAN+rVV10", "program": "dft", "known_error": "On insulators without a U in our tests, it told rightly whether a magnet has a net moment or is an antiferromagnet in 124 of 135, missed measured ordered moments by 0.4 μB on average, and gave an order to 9 of 22 that really have none. Its competing phases and elements may have used one too. Put on one zero, their energies agreed within 0.13 meV per atom in nine of ten, but about one magnetic run in fifty ended in another state."}, "notes": ["The moments are spins alone, and a site's is that within a sphere whose radius is about 0.4 of its atom's shortest bond.", "r²SCAN's large moments can open a gap in a chalcogenide or pnictide of Fe, Co or Ni that is really a metal, as FeSe is, though a real gap may also be over twice as wide."], "caution": "Some of these results are doubtful; see the notes after them.", "values": {"magnetic_order": "ferrimagnetic", "kind_of_order_is_decided_in_this_method": true, "net_moment_μB_per_formula_unit": 1.0, "magnetisation_T": 0.15, "site_moments_μB": {"Mn": 3.8, "Fe": -2.97}, "list_of_orders": [{"order": "the ground state's order (spins opposed in all of the Fe–Mn pairs at 2.82 Å, none of the Mn–Mn pairs at 3.99 Å and none at 4.77 Å)", "energy_meV_per_magnetic_atom": 0}, {"order": "spins opposed in all of the Fe–Mn pairs at 2.82 Å, none of the Mn–Mn pairs at 3.99 Å and half at 4.77 Å", "energy_meV_per_magnetic_atom": 0.3}, {"order": "spins opposed in all of the Fe–Mn pairs at 2.82 Å, none of the Mn–Mn pairs at 3.99 Å and all at 4.77 Å", "energy_meV_per_magnetic_atom": 0.7}]}, "structure": {"cell": {"a": 3.99, "c": 4.768}, "sites": [["Mn", "1a", 0, 0, 0], ["Fe", "1b", 0.5, 0.5, 0], ["S", "2g", 0, 0.5, 0.2588]], "relaxed_in": "r²SCAN+rVV10", "starting_structure": "a calculated one from the Alexandria database"}, "ground_state": {"method": "r²SCAN+rVV10", "program": "dft", "energy_above_hull_meV_per_atom": 111}, "notes_on_the_results": {"notes": ["By their coarse meshes of k-points, the list's energies can be several meV off.", "The crystal's relaxation moved far from the starting structure.", "Another structure of this formula, one from Alexandria in space group P4/mmm, lies 26 meV per atom below the crystal.", "Spins are opposed in all of the Fe–Mn pairs at 2.82 Å and in none of the Fe–Fe pairs at 3.99 Å.", "This is the lowest state found from 12 collinear starts. The list's distances and energies, per Mn or Fe atom, are from rougher runs with fewer k-points, on the structure relaxed from parallel spins. Some spins of a parallel start turned over by themselves, so there is no relaxed parallel state to compare with. The list leaves out further states, from +67 up."]}}